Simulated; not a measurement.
{"formula": "Cs3MnF6", "space_group": "I4/mmm", "property": "electric field gradients and quadrupole couplings", "method": {"name": "r²SCAN+U (U = 1.7 eV on Mn)", "program": "dft", "known_error": "In our tests on 74 crystals, none a known magnet or with a U, 83 quadrupole couplings lay typically 10% from the measured ones, but small ones can be far off, and in four salts with nearly degenerate d orbitals Fe's Mössbauer splittings were mostly 1.6 to 3 times too large."}, "notes": ["The gradients are for atoms at rest. Vzz is the tensor's principal value of largest size. A coupling is the size of eQVzz/h, for the isotope's tabulated quadrupole moment Q (Stone, IAEA, INDC(NDS)-0833, 2021). A site's number counts its element's sites in the structure's order.", "The gradients are those of the magnetic state, whose order, uneven filling of the orbitals or slight distortion can give a site a gradient or an asymmetry that the structure's symmetry forbids. Where it makes a site's atoms differ, the largest is given. An NQR line leaves out the hyperfine field of that order, which would split it.", "The remaining notes are on the crystal's structure and ground state.", "In our tests on five chlorides and bromides, the gap in r²SCAN with a U was up to 1.5 eV too narrow. We have tested no fluoride, whose gap may be several eV too narrow.", "r²SCAN+U can choose the wrong magnetic order, or give one to a crystal that really has none."], "caution": "The crystal's structure or ground state is in some doubt; see the notes after the results.", "structure": {"cell": {"a": 6.59, "c": 9.779}, "sites": [["Cs", "2a", 0, 0, 0], ["Cs", "4d", 0, 0.5, 0.25], ["Mn", "2b", 0, 0, 0.5], ["F", "4e", 0, 0, 0.2855], ["F", "8h", 0.2993, 0.2993, 0]], "relaxed_in": "r²SCAN+U (U = 1.7 eV on Mn)", "starting_structure": "a calculated one, made by putting other elements into a structure from the Materials Project or the Crystallography Open Database and relaxing it with the learned potential PET-OMat"}, "values": {"sites": {"Cs1": {"Vzz_1e21_V_per_m2": -3.69, "asymmetry": 0.0, "isotope": "133Cs", "quadrupole_coupling_size_MHz": 0.306, "highest_NQR_line_MHz": 0.066}, "Cs2": {"Vzz_1e21_V_per_m2": 2.38, "asymmetry": 0.0, "isotope": "133Cs", "quadrupole_coupling_size_MHz": 0.197, "highest_NQR_line_MHz": 0.042}, "Mn": {"Vzz_1e21_V_per_m2": -8.85, "asymmetry": 0.0, "Vzz_axis": "along c", "isotope": "55Mn", "quadrupole_coupling_size_MHz": 70.6, "highest_NQR_line_MHz": 21.2}, "F1": {"Vzz_1e21_V_per_m2": 2.61, "asymmetry": 0.0}, "F2": {"Vzz_1e21_V_per_m2": 8.49, "asymmetry": 0.05}}}, "ground_state": {"method": "r²SCAN+U", "program": "dft", "energy_above_hull_meV_per_atom": 16, "magnetic_order": "ferromagnetic", "kind_of_order_is_decided_in_this_method": false}, "notes_on_the_results": {"notes": ["By Löwdin's projections, Mn's d orbitals hold 4.87 electrons, and dxy + dx²−y² − (dxz + dyz)/2 − dz² is −0.56, with z along the axis of Vzz. These counts move charge from anions to cations, so they compare only between sites with like neighbours, and to about 0.03 electron. A positive imbalance makes Vzz more positive, but uneven p orbitals, which aren't counted, often outweigh it.", "The remaining notes are on the crystal's structure and ground state.", "Another structure of this formula, one built by analogy in space group P4/mnc, lies 8 meV per atom below the crystal.", "The magnetic order is undecided, since the lowest states are too close to rank with confidence.", "The electrons with a U may settle in several states, and this is the lowest that a search found in this cell."]}, "run_times": {"this_property": ["r²SCAN+U single point with electric field gradients (10 atoms, 6×6×6 k-mesh, spin-polarised): 27 s on 4 vCPUs (AMD EPYC).", "r²SCAN+U single point (10 atoms, 6×6×6 k-mesh, spin-polarised): 61 s on 4 vCPUs (Intel Xeon).", "Together these used 5.9 vCPU-minutes."]}}